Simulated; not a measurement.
{"conductor": "ZrN (rock salt)", "space_group": "Fm-3m (225)", "shape": "a free-standing (100) film", "atoms_in_the_bare_cut's_repeat": "Zr13N13", "nominal_thickness_nm_at_r²SCAN's_lattice": 2.98, "series": ["The (100) films of ZrN (rock salt)", "Conductors' bare films of about 3 nm in thickness"], "about": "The ballistic conductance counts the channels that are open along the current, with the atoms at rest. It's the most that this perfect periodic structure could pass, with ideal contacts, and isn't a resistivity: a real line conducts far less once it's longer than a mean free path, and roughness can scatter its surface's states most.", "method": "Plane-wave PAW DFT in VASP, in r²SCAN, PBEsol, RPBE and PBEsol+SOC, at 450 eV, with the datasets N and Zr_sv, about 15 Å of vacuum and no dipole correction. The structure is r²SCAN's, and in PBEsol and RPBE it's scaled evenly to that method's own bulk volume, without being relaxed again. PBEsol+SOC adds spin–orbit coupling to PBEsol's converged potential, without further self-consistency. The self-consistent run, which gives the work function, has a Gaussian smearing of 0.06 eV, and k-points that span 60 Å or more. In its fixed potential we took the bands and their slopes at 105 k-points in r²SCAN. Our own script then continued each level linearly across its cell of that mesh, found the chemical potential at 300 K, and averaged the number of open channels over the electrons' energies. The bulk's values are calculated likewise, along the same direction. The nominal thickness is that of a layer that holds the conductor's atoms at the bulk's mean volume for an atom. The excess energy is at 0 K, over as much of the bulk crystal as its atoms make. 1 fΩ m² is 10⁻¹⁵ Ω m², and one quantum is 77.5 µS.", "structure_found_by": "It's a flat cut through the crystal. It keeps r²SCAN's bulk lattice along its plane, in the shortest repeat. PBEsol relaxed all its atoms, both as cut and from a shaken start with no symmetry. The shaken one ended no lower, to within 8 meV, so r²SCAN then relaxed the other. Longer repeats and other packings weren't searched, so it needn't be the lowest form, and a real film might reconstruct or break up. r²SCAN's relaxation has 0.1 eV of smearing, and k-points that span 40 Å or more. With those it also tried a start with parallel moments and one with mixed signs. No moment of 0.1 μB stayed that lowers the cell by 3 meV, so the final runs start with no spin.", "tests": "Our sums gave free electrons' exact conductance within 1% in one, two and three dimensions, but they can miscount at a node or a small gap, usually upwards, unless the mesh there is very fine. Several metals' bulk conductances are within about 1% of those that a second code, our DFT code, gave by another method, and CoSi's and CuAl2's within 3%. A finer mesh moved most tested bulks' by at most about 1%. In seven films, of Cu, Ru, Mo, NiAl, MoP, CoSi and NbAs, a cutoff of 600 eV, 5 Å more vacuum, denser k-points or a finer mesh for the bands moved r²SCAN's conductance by at most 1.1%, its excess energy by 0.4% and its work function by 0.03 eV (0.7%). ", "lab_check": "The conductance hasn't been checked against measurements. The work functions missed our check, on 24 clean faces of ten elements, in films of 1.5 nm or more, against Derry, Kern and Worth's recommended values (as arXiv:1902.07811 quotes them). On average r²SCAN's were 0.28 eV (5.9%) off, PBEsol's 0.20 eV (4.2%) and RPBE's 0.41 eV (8.7%), mostly too low, where our mark was 5%. Their changes between faces were 38 to 43% off, against a mark of 35%, though about 89% had the right sign.", "results": {"r²SCAN": {"ballistic_conductance_along": {"[011]": {"in_quanta_of_2e2_over_h_per_nm_of_width": 39.4, "per_area_of_the_cross_section_per_fOhm_m2": 1.03, "the_bulk's_per_fOhm_m2": 1.13, "over_the_bulk's": 0.909, "quanta_with_the_chemical_potential_shifted_by_eV": {"-0.2": 36.7, "-0.1": 38.2, "+0.1": 39.5, "+0.2": 41.1}, "conductivity_over_the_bulk's_if_all_states_had_one_lifetime": 0.831}, "[001]": {"in_quanta_of_2e2_over_h_per_nm_of_width": 36.8, "per_area_of_the_cross_section_per_fOhm_m2": 0.956, "the_bulk's_per_fOhm_m2": 1.05, "over_the_bulk's": 0.911, "quanta_with_the_chemical_potential_shifted_by_eV": {"-0.2": 34.8, "-0.1": 35.8, "+0.1": 36.8, "+0.2": 38.2}, "conductivity_over_the_bulk's_if_all_states_had_one_lifetime": 0.831}}, "density_of_states_at_the_chemical_potential_per_eV_and_atom_of_the_conductor": 0.315, "the_bulk's_density_of_states": 0.323, "work_function_eV": 2.13, "excess_energy_eV_per_atom": 0.078, "excess_energy_per_nominal_surface_J_m2": 1.54}, "PBEsol": {"lengths_scaled_by": 0.9931, "ballistic_conductance_along": {"[011]": {"in_quanta_of_2e2_over_h_per_nm_of_width": 39.9, "per_area_of_the_cross_section_per_fOhm_m2": 1.05, "the_bulk's_per_fOhm_m2": 1.14, "over_the_bulk's": 0.913, "quanta_with_the_chemical_potential_shifted_by_eV": {"-0.2": 37.3, "-0.1": 38.7, "+0.1": 40.2, "+0.2": 41.6}, "conductivity_over_the_bulk's_if_all_states_had_one_lifetime": 0.841}, "[001]": {"in_quanta_of_2e2_over_h_per_nm_of_width": 37.2, "per_area_of_the_cross_section_per_fOhm_m2": 0.974, "the_bulk's_per_fOhm_m2": 1.06, "over_the_bulk's": 0.92, "quanta_with_the_chemical_potential_shifted_by_eV": {"-0.2": 35.3, "-0.1": 36.3, "+0.1": 37.3, "+0.2": 38.5}, "conductivity_over_the_bulk's_if_all_states_had_one_lifetime": 0.841}}, "density_of_states_at_the_chemical_potential_per_eV_and_atom_of_the_conductor": 0.316, "the_bulk's_density_of_states": 0.324, "work_function_eV": 2.36, "excess_energy_eV_per_atom": 0.079, "excess_energy_per_nominal_surface_J_m2": 1.59}, "RPBE": {"lengths_scaled_by": 1.0071, "ballistic_conductance_along": {"[011]": {"in_quanta_of_2e2_over_h_per_nm_of_width": 39.2, "per_area_of_the_cross_section_per_fOhm_m2": 1.01, "the_bulk's_per_fOhm_m2": 1.11, "over_the_bulk's": 0.911, "quanta_with_the_chemical_potential_shifted_by_eV": {"-0.2": 36.5, "-0.1": 38.0, "+0.1": 39.6, "+0.2": 41.2}, "conductivity_over_the_bulk's_if_all_states_had_one_lifetime": 0.838}, "[001]": {"in_quanta_of_2e2_over_h_per_nm_of_width": 36.6, "per_area_of_the_cross_section_per_fOhm_m2": 0.945, "the_bulk's_per_fOhm_m2": 1.03, "over_the_bulk's": 0.917, "quanta_with_the_chemical_potential_shifted_by_eV": {"-0.2": 34.6, "-0.1": 35.6, "+0.1": 36.7, "+0.2": 38.0}, "conductivity_over_the_bulk's_if_all_states_had_one_lifetime": 0.838}}, "density_of_states_at_the_chemical_potential_per_eV_and_atom_of_the_conductor": 0.335, "the_bulk's_density_of_states": 0.344, "work_function_eV": 2.13, "excess_energy_eV_per_atom": 0.059, "excess_energy_per_nominal_surface_J_m2": 1.16}, "PBEsol+SOC": {"lengths_scaled_by": 0.9931, "ballistic_conductance_along": {"[011]": {"in_quanta_of_2e2_over_h_per_nm_of_width": 39.7, "per_area_of_the_cross_section_per_fOhm_m2": 1.04, "the_bulk's_per_fOhm_m2": 1.14, "over_the_bulk's": 0.913, "quanta_with_the_chemical_potential_shifted_by_eV": {"-0.2": 37.2, "-0.1": 38.5, "+0.1": 40.0, "+0.2": 41.3}, "conductivity_over_the_bulk's_if_all_states_had_one_lifetime": 0.841}, "[001]": {"in_quanta_of_2e2_over_h_per_nm_of_width": 36.9, "per_area_of_the_cross_section_per_fOhm_m2": 0.967, "the_bulk's_per_fOhm_m2": 1.05, "over_the_bulk's": 0.919, "quanta_with_the_chemical_potential_shifted_by_eV": {"-0.2": 35.1, "-0.1": 36.0, "+0.1": 37.0, "+0.2": 38.0}, "conductivity_over_the_bulk's_if_all_states_had_one_lifetime": 0.841}}, "density_of_states_at_the_chemical_potential_per_eV_and_atom_of_the_conductor": 0.316, "the_bulk's_density_of_states": 0.324}}, "agreement_on_the_conductance_per_area": {"[011]": {"range_across_methods_as_percent_of_their_mean": 3, "it_is": "below the bulk's in every method"}, "[001]": {"range_across_methods_as_percent_of_their_mean": 3, "it_is": "below the bulk's in every method"}}, "inside_the_film": {"about": "In r²SCAN. The shares of the conductance along [011] weigh each state by its projections on the atoms' spheres, which favour d orbitals.", "layers": 13, "spacings_of_the_top_layers_in_the_bulk_and_here_A": [[2.291, 2.261], [2.291, 2.296], [2.291, 2.289]], "percent_of_the_conductance_by_layer_from_the_top": [["ZrN", 7.2], ["ZrN", 8.5], ["ZrN", 7.4], ["ZrN", 7.7], ["ZrN", 7.7], ["ZrN", 7.6], ["ZrN", 7.8], ["ZrN", 7.6], ["ZrN", 7.7], ["ZrN", 7.7], ["ZrN", 7.4], ["ZrN", 8.5], ["ZrN", 7.2]]}, "structure_in_r²SCAN": {"repeat_A": [[3.2402, 0.0, 0.0], [0.0, 3.2402, 0.0]], "currents'_directions": {"[011]": [1.0, 0.0, 0.0], "[001]": [0.707, 0.707, 0.0]}, "atoms_A": [["N", 1.62, 1.62, 7.432], ["Zr", 0.0, 0.0, 7.604], ["N", 0.0, 0.0, 9.766], ["Zr", 1.62, 1.62, 9.792], ["N", 1.62, 1.62, 12.096], ["Zr", 0.0, 0.0, 12.055], ["N", 0.0, 0.0, 14.342], ["Zr", 1.62, 1.62, 14.387], ["N", 1.62, 1.62, 16.681], ["Zr", 0.0, 0.0, 16.646], ["N", 0.0, 0.0, 18.945], ["Zr", 1.62, 1.62, 18.962], ["N", 1.62, 1.62, 21.25], ["Zr", 0.0, 0.0, 21.25], ["N", 0.0, 0.0, 23.555], ["Zr", 1.62, 1.62, 23.538], ["N", 1.62, 1.62, 25.819], ["Zr", 0.0, 0.0, 25.854], ["N", 0.0, 0.0, 28.158], ["Zr", 1.62, 1.62, 28.113], ["N", 1.62, 1.62, 30.404], ["Zr", 0.0, 0.0, 30.445], ["N", 0.0, 0.0, 32.734], ["Zr", 1.62, 1.62, 32.708], ["N", 1.62, 1.62, 35.068], ["Zr", 0.0, 0.0, 34.896]]}, "run_times": ["r²SCAN relaxation of a bulk crystal, in VASP, 2 runs (2 atoms): 19 to 39 s each on 16 vCPUs (AMD EPYC, Intel Xeon).", "r²SCAN bands of a bulk crystal, in VASP (2 atoms): 324 s on 16 vCPUs (Intel Xeon).", "PBEsol relaxation of a bulk crystal, in VASP, 2 runs (2 atoms): 15 to 22 s each on 16 vCPUs (AMD EPYC).", "PBEsol bands of a bulk crystal, in VASP (2 atoms): 155 s on 16 vCPUs (AMD EPYC).", "RPBE relaxation of a bulk crystal, in VASP, 2 runs (2 atoms): 8 to 14 s each on 16 vCPUs (AMD EPYC, Intel Xeon).", "RPBE bands of a bulk crystal, in VASP (2 atoms): 183 s on 16 vCPUs (Intel Xeon).", "PBEsol bands with spin–orbit coupling of a bulk crystal, in VASP (2 atoms): 1,030 s on 16 vCPUs (AMD EPYC).", "PBEsol relaxation of a film, in VASP, 2 runs (26 atoms): 971 to 2,707 s each on 16 vCPUs (AMD EPYC).", "r²SCAN relaxation of a film, in VASP (26 atoms): 3,964 s on 16 vCPUs (Intel Xeon).", "r²SCAN single point of a film, in VASP, 2 runs (26 atoms): 2,295 to 6,645 s each on 16 vCPUs (AMD EPYC, Intel Xeon).", "r²SCAN bands of a film, in VASP (26 atoms): 3,902 s on 16 vCPUs (AMD EPYC).", "r²SCAN single point of a bulk crystal, in VASP (2 atoms): 85 s on 16 vCPUs (AMD EPYC).", "PBEsol bands of a film, in VASP (26 atoms): 1,533 s on 16 vCPUs (AMD EPYC).", "PBEsol single point of a bulk crystal, in VASP (2 atoms): 40 s on 16 vCPUs (AMD EPYC).", "RPBE bands of a film, in VASP (26 atoms): 1,673 s on 16 vCPUs (Intel Xeon).", "RPBE single point of a bulk crystal, in VASP (2 atoms): 40 s on 16 vCPUs (AMD EPYC).", "PBEsol bands with spin–orbit coupling of a film, in VASP (26 atoms): 6,982 s on 16 vCPUs (Intel Xeon)."]}